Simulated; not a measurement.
{"formula": "C7H5NdO7S", "space_group": "P-1", "property": "electronic permittivity and Born charges", "method": {"name": "HSE06 perturbation theory, with the ions held, on the structure from r²SCAN+rVV10", "program": "our DFT code", "known_error": "In our tests of HSE06 on 19 crystals without moments, the electronic permittivity was typically 2% from the measured one, and at worst 35% too low, but no tested crystal was molecular or hydrogen-bonded or had 4f in the core."}, "notes": ["The indices and the reflectance, at normal incidence, hold well below the gap and above the vibrations, and the polarisability is by Clausius and Mossotti's relation. A single permittivity is a mean over directions, and the single index and the reflectance follow from the mean electronic permittivity. The principal indices are listed lowest first, and the birefringence is their spread.", "Tensors have x along a and y in the plane of a and b, and a Born tensor is that of the atom at its site's listed position, with a row for each direction of the field. An element's sites are numbered in the structure's order.", "The structure's stability wasn't tested in HSE06.", "The remaining notes are on the crystal's structure and ground state.", "Nd is calculated as trivalent, with its 4f electrons held in the core, so their moment and levels are left out. Its PAW file is pslibrary's, regenerated with an added f projector that was set by agreement with VASP.", "The gap in r²SCAN+rVV10 is usually too narrow, but the 4f levels that are left out, above all Pr's and Tb's, can really lie inside a wide gap, and make the real one narrower still."], "values": {"electronic_permittivity": 2.93, "refractive_index": 1.71, "principal_refractive_indices": [1.54, 1.728, 1.855], "birefringence": 0.315, "reflectance_below_the_gap": 0.069, "electronic_polarisability_Å3_per_formula_unit": 21.0, "electronic_permittivity_tensor": [[2.88, 0.24, 0.03], [0.24, 2.49, 0.06], [0.03, 0.06, 3.44]], "born_charges_e": [{"site": "Nd", "mean": 4.27, "tensor": [[4.04, -0.06, 0.18], [0.22, 3.86, 0.1], [-0.16, 0.07, 4.92]]}, {"site": "H1", "mean": 0.13, "tensor": [[0.14, -0.06, -0.04], [-0.05, 0.14, -0.04], [-0.04, -0.03, 0.1]]}, {"site": "H2", "mean": 0.2, "tensor": [[0.18, 0.03, -0.02], [0.03, 0.23, -0.06], [0, -0.03, 0.19]]}, {"site": "H3", "mean": 0.1, "tensor": [[0.06, -0.12, 0.05], [-0.08, 0.17, 0.02], [0.04, 0.01, 0.06]]}, {"site": "H4", "mean": 0.62, "tensor": [[0.84, -0.02, 0.39], [-0.2, 0.37, -0.09], [0.42, -0.03, 0.64]]}, {"site": "H5", "mean": 0.7, "tensor": [[0.65, -0.17, -0.44], [-0.11, 0.56, 0.29], [-0.32, 0.24, 0.89]]}, {"site": "C1", "mean": -0.66, "tensor": [[-0.63, -0.17, -0.02], [-0.15, -0.42, -0.07], [0.11, -0.12, -0.94]]}, {"site": "C2", "mean": 1.18, "tensor": [[0.41, 0.21, -0.74], [0.11, 0.28, 0.14], [-0.35, 0.3, 2.85]]}, {"site": "C3", "mean": 0.16, "tensor": [[0.21, 0.12, -0.14], [0.11, -0.01, -0.04], [-0.39, -0.16, 0.29]]}, {"site": "C4", "mean": -0.59, "tensor": [[-0.64, -0.28, -0.37], [-0.17, -0.22, -0.2], [0.11, 0.02, -0.9]]}, {"site": "C5", "mean": 0.13, "tensor": [[0.03, -0.01, 0.27], [0.11, -0.03, 0.17], [0.26, 0.06, 0.4]]}, {"site": "C6", "mean": -0.35, "tensor": [[0.03, 0.12, 0.06], [0.04, -0.17, -0.03], [-0.39, -0.27, -0.92]]}, {"site": "C7", "mean": 1.98, "tensor": [[2.11, 0.99, 0.79], [0.85, 1.67, -0.5], [0.96, -0.57, 2.17]]}, {"site": "O1", "mean": -1.84, "tensor": [[-1.27, -0.11, 0.02], [0.01, -2.27, 0.75], [0.01, 1.09, -1.99]]}, {"site": "O2", "mean": -2.02, "tensor": [[-1.29, 0.53, 0.63], [0.37, -1.08, -0.1], [0.37, -0.16, -3.69]]}, {"site": "O3", "mean": -1.69, "tensor": [[-1.15, -0.6, -0.45], [-0.64, -1.93, -0.76], [-0.57, -0.84, -1.99]]}, {"site": "O4", "mean": -1.44, "tensor": [[-1.84, 0.2, 0.38], [0.32, -1.06, -0.08], [0.63, -0.03, -1.43]]}, {"site": "O5", "mean": -1.76, "tensor": [[-1.39, -0.46, -0.31], [-0.39, -1.38, 0.67], [-0.39, 0.63, -2.5]]}, {"site": "O6", "mean": -1.27, "tensor": [[-1.52, 0.3, 0.01], [0.38, -1.07, -0.15], [-0.03, -0.15, -1.21]]}, {"site": "O7", "mean": -1.47, "tensor": [[-1.78, -0.7, -0.25], [-0.83, -1.34, 0.1], [-0.25, 0.25, -1.27]]}, {"site": "S", "mean": 3.62, "tensor": [[2.8, 0.25, 0.02], [0.08, 3.71, -0.11], [0, -0.29, 4.33]]}]}, "structure": {"cell": {"a": 5.983, "b": 8.151, "c": 9.966, "alpha": 111.59, "beta": 95.44, "gamma": 93.06}, "sites": [["Nd", "2i", 0.2369, 0.3523, 0.0328], ["H", "2i", 0.33, 0.9323, 0.6093], ["H", "2i", 0.3387, 0.328, 0.4574], ["H", "2i", 0.3444, 0.8071, 0.3425], ["H", "2i", 0.3049, 0.7909, 0.9146], ["H", "2i", 0.4001, 0.9069, 0.073], ["C", "2i", 0.005, 0.1903, 0.4085], ["C", "2i", 0.0139, 0.6697, 0.2912], ["C", "2i", 0.1886, 0.8474, 0.5362], ["C", "2i", 0.1816, 0.3648, 0.6495], ["C", "2i", 0.188, 0.2986, 0.5002], ["C", "2i", 0.1973, 0.777, 0.3877], ["C", "2i", 0.3912, 0.455, 0.7441], ["O", "2i", 0.0202, 0.7677, 0.8399], ["O", "2i", 0.0267, 0.5998, 0.1487], ["O", "2i", 0.1401, 0.0558, 0.8416], ["O", "2i", 0.2625, 0.0542, 0.2092], ["O", "2i", 0.4375, 0.4205, 0.8596], ["O", "2i", 0.4373, 0.813, 0.986], ["O", "2i", 0.4725, 0.445, 0.2848], ["S", "2i", 0.0312, 0.0963, 0.2232]], "relaxed_in": "r²SCAN+rVV10", "starting_structure": "a measured one from the Crystallography Open Database"}, "ground_state": {"method": "r²SCAN+rVV10", "program": "our DFT code", "energy_above_hull_meV_per_atom": 161, "magnetic_order_without_4f_moments": "none"}, "run_times": {"this_property": ["Our DFT code, HSE06 single point (42 atoms, 8 k-points): 1.9 min on 16 vCPUs (Intel Xeon).", "Our DFT code, HSE06 DFPT permittivity and Born charges with their ground state (42 atoms, 8 k-points): 8.9 min on 16 vCPUs (Intel Xeon).", "Together these used 2.9 vCPU-hours."]}}